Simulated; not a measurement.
{"formula": "La2Ir4InSn3", "space_group": "P-4m2", "property": "plasma frequency and Fermi velocity", "method": {"name": "r²SCAN", "program": "The DFT code and BoltzTraP2 26.3.1", "known_error": "In our tests on 28 metals, its plasma frequencies missed the measured ones by 13% in the median and were mostly too high, most of all in the magnets Fe and FeSn, at 1.7 and 2.6 times the measured."}, "notes": ["BoltzTraP2 interpolated the bands from 594 irreducible k-points. The sums over the Fermi surface are at 300 K, without spin–orbit coupling. The plasma frequency is Drude's, unscreened. All electrons are taken to have one mean free path λ, which isn't calculated. Correlations that make electrons heavier are left out."], "structure": {"cell": {"a": 4.452, "c": 11.058}, "sites": [["La", "2g", 0, 0.5, 0.2483], ["Ir", "1a", 0, 0, 0], ["Ir", "1b", 0.5, 0.5, 0], ["Ir", "2g", 0, 0.5, 0.6373], ["In", "1c", 0.5, 0.5, 0.5], ["Sn", "1d", 0, 0, 0.5], ["Sn", "2g", 0, 0.5, 0.8717]], "relaxed_in": "r²SCAN", "starting_structure": "a calculated one from the Alexandria database"}, "values": {"plasma_frequency_eV": 3.64, "rms_fermi_velocity_1e5_m_per_s": 4.01, "resistivity_times_mean_free_path_1e-16_ohm_m2": 16.3, "lowest_plasma_frequency_eV": 2.83, "highest_plasma_frequency_eV": 3.98, "resistivity_times_mean_free_path_along_best_axis_1e-16_ohm_m2": 14.1, "resistivity_times_mean_free_path_along_worst_axis_1e-16_ohm_m2": 23.7}, "ground_state": {"method": "r²SCAN", "program": "dft", "energy_above_hull_meV_per_atom": 13, "magnetic_order": "none"}, "notes_on_the_results": {"notes": ["The plasma frequency is 3.98 eV in the ab plane and 2.83 along c, with a root mean square of 3.64. On their own k-mesh, these sums have 0.69 states per eV and atom at the Fermi level.", "The resistivity times λ is 14.1 × 10⁻¹⁶ Ω m² in the ab plane and 23.7 along c, with a harmonic mean of 16.3."]}, "run_times": {"this_property": ["r²SCAN single point with band energies (10 atoms, 196 k-points, bands at 50 k-points): 29 s on 4 vCPUs (AMD EPYC).", "r²SCAN single point with band energies, 6 runs (10 atoms, 196 k-points): from 15 s (bands at 105 k-points) to 38 s (bands at 320 k-points) on 16 vCPUs (AMD EPYC), summing to 2.8 min.", "BoltzTraP2, band interpolation and Boltzmann transport, 4 runs (10 atoms, 7 bands): from 4 s (50 irreducible k-points) to 6 s (594 irreducible k-points) on 4 vCPUs (AMD EPYC), summing to 18 s.", "Together these used 48 vCPU-minutes."]}}